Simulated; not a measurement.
{"formula": "Y2Cu2O5", "space_group": "Pna2_1", "property": "vacancy", "of": {"defect": "O vacancy", "site": ["O", "4a", 0.1248, 0.3467, 0.1641], "charge": 0}, "method": {"name": "r²SCAN supercell, relaxed in a fixed cell", "program": "dft", "known_error": "In 25 pure metals the vacancy's energy was 0.3 eV from the measured one on average and up to 1.1 eV off, and O's in twelve oxides 0.8 eV and up to 1.9; no alloy or metallic compound was checked, and of magnetic compounds only two oxides, whose O vacancies were 0.3 and 0.9 eV too high."}, "notes": ["Those differ slightly, which adds to the error of any difference between the runs, and can by itself fail a check.", "It is in an antiferromagnetic supercell of 108 atoms that repeats every 10.5 Å.", "In the compound the chemical potential of O is at most its element's, and wherever it is lower, the vacancy costs less by as much.", "Only the neutral defect was calculated, though in a crystal with a gap a charged one may cost less.", "An element's sites are numbered in the order in which the structure lists them.", "The remaining notes are on the crystal's structure and ground state.", "r²SCAN can choose the wrong magnetic order, or give one to a crystal that really has none."], "caution": "The crystal's structure or ground state is in some doubt; see the notes after the results.", "structure": {"cell": {"a": 10.804, "b": 3.506, "c": 12.451}, "sites": [["Y", "4a", 0.0429, 0.2203, 0], ["Y", "4a", 0.2074, 0.2194, 0.3281], ["Cu", "4a", 0.0116, 0.34, 0.7161], ["Cu", "4a", 0.2378, 0.1556, 0.6125], ["O", "4a", 0.075, 0.7264, 0.3545], ["O", "4a", 0.0725, 0.2775, 0.5666], ["O", "4a", 0.1248, 0.3467, 0.1641], ["O", "4a", 0.1754, 0.7234, 0.9743], ["O", "4a", 0.1768, 0.2164, 0.7625]], "relaxed_in": "r²SCAN", "starting_structure": "a measured one from the Crystallography Open Database"}, "values": {"formation_energy_with_its_atom_put_in_its_element_eV": 3.28, "the_same_with_no_atom_moved_eV": 3.8, "element_as": "O₂ molecules", "change_of_net_moment_muB": 2.0}, "ground_state": {"method": "r²SCAN", "program": "dft", "energy_above_hull_meV_per_atom": 31, "magnetic_order": "antiferromagnetic"}, "notes_on_the_results": {"notes": ["Of the sites that DFT relaxed, the cheapest is O3.", "Relaxing moves the nearest atoms: 2 Cu by 0.04 Å inwards; 2 Y by 0.05 Å outwards.", "The crystal's gap in r²SCAN is 1.45 eV, and the vacancy leaves 2.0 electrons in it, about 1.0 eV above the valence band. Further filled levels lie up to about 0.1 eV above the valence band.", "A learned potential (PET-OMat) gave DFT its first guesses, and found no other low minimum by pushing the atoms around this vacancy. Also relaxed: O2, at the same energy (its largest move is O's 0.38 Å, its shortest new contact is Cu–O at 2.43 Å and its highest filled level lies about 0.6 eV above the valence band); O5, 0.02 eV higher (its largest move is O's 0.39 Å, its shortest new contact is Cu–O at 2.43 Å and its highest filled level lies about 0.6 eV above the valence band). Further sites were relaxed only with that potential, which puts O4 and O1 higher, though it can misrank them.", "The remaining notes are on the crystal's structure and ground state.", "Without a U, the gap in r²SCAN of a compound with moments on an open d shell can be several times too narrow."]}, "run_times": {"this_property": ["The learned potential PET-OMat, relaxations of a supercell with a vacancy (107 atoms, 5 defect positions): 47 s on 16 vCPUs (AMD EPYC).", "r²SCAN relaxation in a fixed cell, 6 runs (4 k-points, spin-polarised): from 86 s (108 atoms, 5 steps) to 2.9 min (107 atoms, 6 steps) on 16 vCPUs, summing to 12 min.", "r²SCAN single point, 6 runs (spin-polarised): from 55 s (36 atoms, 81 k-points) to 5.7 min (107 atoms, 3×3×3 k-mesh) on 16 vCPUs, summing to 20 min.", "r²SCAN single point (36 atoms, 12 k-points, spin-polarised): 60 s on 4 vCPUs (AMD EPYC).", "r²SCAN single point (107 atoms, 4 k-points, spin-polarised): 4.1 min on 16 vCPUs (AMD EPYC).", "Together these used 9.8 vCPU-hours.", "Its runs, timed or not, include those on the perfect crystal, but not any shared ones behind its element's energy."]}}